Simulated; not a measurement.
{"formula": "Ca3AsN", "space_group": "Pnma", "property": "point defect", "of": {"defect": "interstitial H"}, "method": {"name": "HSE06 supercell at one k-point, with the atoms held where r²SCAN left them after a search in PBEsol, and corrected for its size", "program": "VASP 6.6.1, with our DFT code for the band gap and the permittivities, and pydefect 0.10.1 for the correction", "known_error": "Hydrogen's levels were 0.09 eV from measured ones on average in eight semiconductors."}, "notes": ["Charges from +1 to −1 were calculated, in a supercell of 60 atoms whose images lie 9.5 Å apart. There, at one mean-value k-point, away from Γ, VASP relaxed twelve defect structures with PBEsol, and then, with r²SCAN, the best at each charge that the defect held. A relaxation stops, often at its first step in the second functional, once it is predicted to gain under 4 meV more in the first or 8 meV in the second, and that gain is counted. One that runs out of steps may have up to 50 meV left. The size correction (after Kumagai and Oba) uses a static permittivity of 23 to 26 by axis.", "Only its likeliest places were calculated, so a lower one may have been missed. Only the nearest neighbours are listed, so longer bonds may be left out.", "The remaining notes are on the crystal's structure and ground state.", "The gap in r²SCAN is typically 20 to 30% too narrow, by our tests."], "structure": {"cell": {"a": 6.699, "b": 9.502, "c": 6.701}, "sites": [["Ca", "4c", 0.0062, 0.25, 0.0396], ["Ca", "8d", 0.2186, 0.0204, 0.7186], ["As", "4c", 0.4834, 0.25, -0.0019], ["N", "4a", 0, 0, 0]], "relaxed_in": "r²SCAN", "starting_structure": "a measured one from the Crystallography Open Database"}, "values": {"host_band_gap_eV": 1.7, "stable_charges": [1, -1], "transition_levels": [{"charges": "+1/-1", "above_valence_band_eV": 1.35, "below_conduction_band_eV": 0.35}]}, "ground_state": {"method": "r²SCAN", "program": "our DFT code", "energy_above_hull_meV_per_atom": 0, "magnetic_order": "none"}, "notes_on_the_results": {"notes": ["VASP then ran HSE06 on three of the defect's structures and on the perfect cell, with the atoms held. Those are the states that were stable in r²SCAN or might become so, and the hybrid hasn't tested any other charge. The valence-band top is the perfect cell's highest level, moved by r²SCAN's step from its k-point to the true top, and the gap of 1.7 eV is HSE06's by our DFT code.", "As the Fermi level rises through the gap, the defect's charge goes from +1 to −1. (+1/−1) lies 1.35 eV above the valence-band top and 0.35 eV below the conduction-band bottom. It takes more than one electron at once (negative U), and there the charge 0 lies 0.34 eV higher by a hydrogen-like estimate.", "Counting from the valence-band top, the study from r²SCAN's energies, in the same gap, has (+1/−1) at 1.25 eV.", "At a charge of +1, it has 1 N at 1.03 Å. At a charge of −1, it has 4 Ca at 2.22 to 2.32 Å."]}, "run_times": {"this_property": ["Our DFT code, r²SCAN single point (20 atoms, 24 k-points): 12 s on 4 vCPUs (Intel Xeon).", "Our DFT code, HSE06 single point (20 atoms, 32 k-points): 69 s on 32 vCPUs (Intel Xeon).", "Our DFT code, r²SCAN single point with band energies (20 atoms, 54 k-points, bands at 4 k-points): 23 s on 4 vCPUs (Intel Xeon).", "Our DFT code, r²SCAN DFPT Γ-point phonons, permittivity and Born charges with their ground state (20 atoms, 72 k-points, further k-points of its own for the field's response): 3.4 min on 16 vCPUs (AMD EPYC).", "pydefect, finite-size charge corrections, 14 runs: 2 to 3 s each on 4 vCPUs (AMD EPYC), summing to 36 s.", "Its runs, timed or not, include those on the perfect crystal, and the semilocal search for the defect's structures."]}}